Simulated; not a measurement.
{"formula": "VSi2", "space_group": "P6_422", "property": "sound speeds, the Debye temperature, and rough estimates of the thermal conductivity", "method": {"name": "Christoffel's equation for sound, starting from the crystal as relaxed in revTPSS", "program": "VASP 6.6.1", "run_in": "revTPSS", "by_quantity": ["Debye temperature, longitudinal speed of sound, transverse speed of sound: revTPSS, from the elastic constants"], "in_general": "The elastic constants, from strained cells in the ground state's own method, give the speeds and the Debye temperature. Cahill's model gives the conductivity of a glass, and Slack's formula a rough one for the crystal, with no scattering calculated and the anharmonicity guessed from Poisson's ratio. In our test on 51 measured crystals, with r²SCAN's elastic constants, Slack's was typically off by a factor of 2.6, either way. The ground state's own program gives the stresses. Our own scripts fit the elastic constants to them, and apply the published formulas."}, "values": {"longitudinal_sound_speed_of_a_polycrystal_in_km/s": 9.23, "shear_sound_speed_of_a_polycrystal_in_km/s": 5.79, "Debye_mean_of_the_sound_speeds_in_km/s": 6.37, "highest_sound_speed_in_any_direction_in_km/s": 9.99, "lowest_sound_speed_in_any_direction_in_km/s": 5.4, "acoustic_impedance_of_a_polycrystal_in_MRayl": 44.0, "Debye_temperature_from_the_elastic_constants_in_K": 819, "least_lattice_thermal_conductivity_at_300_K_by_Cahill's_model_in_W/(m_K)": 1.5, "lattice_thermal_conductivity_at_300_K_by_Slack's_formula_in_W/(m_K)": null}, "structure": {"cell": {"a": 4.517, "c": 6.325}, "sites": [["V", "3c", 0.5, 0, 0], ["Si", "6i", 0.163, 0.326, 0]], "relaxed_in": "revTPSS", "starting_structure": "a measured one from the Crystallography Open Database"}, "notes_on_the_results": {"notes": ["Sound, from the elastic constants by VASP's revTPSS: in a polycrystal 9.23 km/s lengthwise and 5.79 in shear, from a bulk modulus of 193 GPa, a shear modulus of 160 GPa and a density of 4.77 g/cm³. Its acoustic impedance is 44.0 MRayl.", "The three waves' speeds in km/s are 9.25, 6.02 and 5.40 along a; 9.99, 5.40 and 5.40 along c. Over all directions they range from 5.40 to 9.99.", "Debye temperature: 819 K, from a mean speed of 6.37 km/s, which is over the single crystal's directions and weights the slowest waves most.", "Cahill's model gives 1.50 W/(m K) at 300 K for the conductivity that its lattice would have as a glass, which is roughly the least that it could have.", "In revTPSS it is a metal, whose electrons carry and scatter heat, so Slack's estimate is left out."]}, "run_times": {"this_calculation": ["The learned potential PET-OMat, finite-difference Hessian to precondition DFT's relaxation, 4 runs (9 atoms): 7 to 8 s each on 4 vCPUs (AMD EPYC), summing to 31 s.", "VASP, revTPSS relaxation in a fixed cell for the elastic constants, 2 runs (9 atoms, 1,521 k-points): 99 s (2 steps) and 1.7 min (1 step) on 16 vCPUs.", "VASP, revTPSS relaxation in a fixed cell for the elastic constants, 2 runs (9 atoms, 1,521 k-points): 12 min (4 steps) and 12 min (3 steps) on 32 vCPUs (AMD EPYC).", "Together these used 14 vCPU-hours."]}}